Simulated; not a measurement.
{"material": "amorphous Si₉₂Mg₈ oxide", "nominal_atomic_percent": {"Mg": 2.74, "O": 65.75, "Si": 31.51}, "how_its_cells_were_made": "The learned potential PET-MAD-S 1.6 cooled 6 melts of about 100 atoms (starting temperature 4200 to 4500 K) at 92 to 99 K/ps, with its pressure corrected to DFT's, to 45% of their starting temperature, and then to 300 K in a few ps. VASP, in r²SCAN+rVV10 without spin, then relaxed each glass's atoms and volume at 0 K. Springs kept the hot anions from pairing. So fast a quench leaves more disorder than a real glass has, and the composition may really crystallise or unmix.", "cells": 6, "density": {"method": "The volume that VASP's r²SCAN+rVV10 gave after the learned potential's quench.", "known_error": "It was 4% from the measured density (root mean square) in 45 oxide glasses and dense films.", "caution": "Some of these results are doubtful; see the notes after them.", "g_per_cm3": 2.29, "notes_on_the_results": {"caution": ["In cell 3, 9.6% of the volume lies over 2.2 Å from any atom, where another cell of this glass has 3%. Such holes can put the density, the conductivity and the dielectric constants far under a dense film's."]}}, "thermal_conductivity": {"method": "Calculated by the harmonic theory of Allen and Feldman, in r²SCAN+rVV10 without spin, by our plane-wave PAW DFT code. That relaxed each cell's atoms again at its volume, to 0.003 eV/Å, and found its force constants by perturbation theory, at 500 eV and Γ. They were interpolated to 4×4×4 wavevectors, with the long-ranged forces of the Born charges. A mode's diffusivity sums its couplings to the others by the heat flux, and we gave that sum's delta function a Gaussian's standard deviation of 1.4 to 1.5 meV, which is four spacings of the lower half of the modes. The modes have Bose–Einstein statistics, and the structure is frozen at every temperature. Anharmonicity, the long free paths of sound waves, any electrons' heat and a film's interfaces are left out.", "known_error": "It usually reads low, and it failed its check on films. For about 55 bulk oxide glasses at room temperature, it gave a median 0.8 of the measured value, and 0.65 to 1.1 for eight in ten. About a quarter of those were measured as diffusivities, which we multiplied by our own heat capacities. For 19 oxide and nitride films the median was 0.8 too, but that range was 0.5 to 1.6, and it predicted the changes between one laboratory's films no better than assuming none. In–Zn and In–Ga–Zn oxides read 0.45 to 0.75, and no oxide of Hf or Zr could be checked. Other temperatures are nearly unchecked, and the cold values can be much lower still, as Si₃N₄'s was at 100 K.", "numerical_tests": "In tests on three to fourteen oxide cells each, other k-points, a higher cutoff or HSE06 moved the value at 300 K by under 2%. Twice the atoms moved Al₂O₃'s by 2%, and SiO₂'s by −1 ± 8%. VASP's force constants, with our own sum, agreed within 3% in two cells.", "at_300_k_w_per_m_k": 0.94, "its_standard_error_over_the_cells": 0.03, "by_cell_at_300_k_w_per_m_k": {"1": 1.01, "2": 0.997, "3": 0.87, "4": 0.956, "5": 0.951, "6": 0.858}, "thermal_diffusivity_at_300_k_mm2_per_s": 0.553, "by_temperature_w_per_m_k": {"100 K": 0.46, "150 K": 0.645, "200 K": 0.775, "250 K": 0.869, "300 K": 0.94, "400 K": 1.04, "500 K": 1.1, "600 K": 1.14}}, "minimum_thermal_conductivity": {"method": "Cahill and Pohl's formula, for comparison, with the speeds of sound from Voigt's averages of VASP's r²SCAN+rVV10 elastic constants. For those a learned potential proposed how the ions follow a strain.", "known_error": "For about 75 oxides and nitrides, the value at 300 K was a median 1.0 times the measured one, and 0.7 to 1.6 for eight in ten. Such cells' Young's moduli average about a fifth under the measured ones, so the speeds are probably a tenth low.", "longitudinal_and_transverse_speeds_km_per_s": [5.91, 3.59], "at_300_k_w_per_m_k": 1.1, "at_high_temperature_w_per_m_k": 1.2}, "thermodynamics": {"method": "Our harmonic sums over the same r²SCAN+rVV10 modes of our DFT code, at constant volume.", "known_error": "They weren't checked against measurements. They leave out anharmonicity, expansion, the glass transition and the configurational entropy.", "heat_capacity_j_per_g_k": {"100 K": 0.264, "150 K": 0.417, "200 K": 0.545, "250 K": 0.653, "300 K": 0.743, "400 K": 0.882, "500 K": 0.976, "600 K": 1.04}, "vibrational_entropy_at_300_k_j_per_k_and_mole_of_atoms": 14.1, "zero_point_energy_mev_per_atom": 103.0}, "vibrations": {"method": "Our sums over the same harmonic r²SCAN+rVV10 modes and Allen–Feldman diffusivities of our DFT code, with the cells pooled. A participation ratio is 1 where all atoms share a mode's energy equally.", "known_error": "They weren't checked against measurements. In four cells of various glasses, VASP's wavenumbers agreed within about 5 cm⁻¹ (root mean square). So small a cell describes the lowest band poorly, and overstates a localised mode's participation ratio.", "columns": ["per cent of the modes", "their mean diffusivity in mm²/s", "per cent of the conductivity at 300 K", "their mean participation ratio at Γ", "per cent of the infrared intensity at Γ, by the Born charges of every cell"], "by_wavenumber_per_cm": {"0 to 100": [5.8, 0.96, 16.8, 0.5, 0.1], "100 to 200": [11.7, 0.809, 27.6, 0.5, 0.5], "200 to 300": [11.8, 0.644, 20.6, 0.48, 1.1], "300 to 400": [13.4, 0.49, 15.8, 0.49, 3.5], "400 to 500": [12.1, 0.338, 8.6, 0.46, 12.3], "500 to 600": [5.6, 0.306, 3.0, 0.4, 2.7], "600 to 700": [4.9, 0.379, 2.7, 0.35, 2.7], "700 to 800": [6.2, 0.319, 2.2, 0.3, 3.6], "800 to 900": [6.8, 0.165, 1.0, 0.23, 6.2], "900 to 1000": [2.7, 0.047, 0.1, 0.07, 9.6], "1000 to 1100": [8.7, 0.156, 0.7, 0.2, 40.3], "1100 to 1200": [7.5, 0.263, 0.7, 0.23, 15.1], "1200 to 1300": [2.6, 0.236, 0.2, 0.11, 2.5]}}, "dielectric_response": {"method": "Perturbation theory in r²SCAN+rVV10 by our DFT code, on a shifted 2×2×2 mesh, with the ions' part from the harmonic modes at Γ. One soft mode can dominate that part in a cell, so these are medians over every cell.", "known_error": "These weren't themselves checked against measurements. In 356 oxide cells both constants were a median 2% above those of a method in VASP, whose static constant erred by about 25% against measured oxides. That one was 1.6 to 1.8 times too high for five of nine films with much La or Zr, and only 0.4 to 0.6 of the four highest measured constants, those of Nb₂O₅, SrTa₂O₆, LaLuO₃ and a bismuth borate.", "electronic_dielectric_constant": 2.22, "static_dielectric_constant": 4.33, "mean_born_charges_e": {"Mg": 1.95, "O": -1.62, "Si": 3.22}}, "run_times": ["r²SCAN+rVV10 relaxation, perturbation theory with a field and Allen–Feldman sums in our DFT code, 6 runs (99 to 102 atoms): 367 to 542 s each on 16 vCPUs (AMD EPYC)."]}